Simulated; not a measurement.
{"subject": "InGaZnO₄ with Al on 11.1% of the Zn sites (1.4×10²¹ cm⁻³)", "series": ["Dopants on 11.1% of the Zn sites of InGaZnO₄ (1.4×10²¹ cm⁻³)", "Al on Zn in InGaZnO₄"], "host": {"name": "InGaZnO₄", "space_group": "R3m", "conventional_vectors_ang": {"a": [-1.655, 2.867, 0.0], "b": [3.311, 0.0, 0.0], "c": [0.0, 0.0, -25.765]}, "about": "Its lattice was relaxed beforehand in our DFT code, with r²SCAN. It's a crystal with its Ga and Zn in separate layers. Real IGZO has those mixed, and in transistors is mostly amorphous.", "conduction_edge_at": "Γ", "valence_edge_at": "0.33 of the way from Γ to Z"}, "cell": {"about": "One neutral dopant in a periodic cell with the undoped lattice, so the dopants form an ordered array, all of them substitutional, with no pairs, clusters or compensating defects. It doesn't show whether so much can be dissolved, or how much of it would be active in a real sample. In particular, one neutral dopant can't form a negative DX centre by taking another's electron.", "formula": "Zn8In9Ga9O36Al", "nearest_dopants_apart_ang": 9.9, "vectors_ang": [[-4.966, 8.601, 0.0], [9.932, 0.0, 0.0], [4.966, -0.956, -8.588]]}, "structure": {"method": "r²SCAN in VASP 6.6.1 (our patched build), on a k-mesh of 3×3×3, through Γ, with our own optimiser. PBEsol first relaxed 6 starts with no symmetry in a cell of 63 atoms: the dopant on its site, with its neighbours moved out or in, with a bond broken in either of two ways, and shaken. r²SCAN then relaxed the lowest few there, each with the symmetry that it nearly had, and the best once more with no symmetry and a bond stretched. A form with less symmetry is taken only if it's lower by about 0.03 eV. In r²SCAN, a dopant whose valence differs from the replaced atom's began with a moment, and unless one is given lost it, or was lower without it. A hybrid's own relaxation, which wasn't run, might trap a carrier that this leaves free.", "site": "Zn site, beside 4 O", "point_group": "m", "dopant's_move_ang": 0.01, "bonds_ang": ["O 1.807", "O 1.807", "O 1.810", "O 1.816"], "the_replaced_atom's_bonds_ang": ["O 1.969", "O 1.993", "O 1.993", "O 1.993"], "atoms_near_the_dopant_ang": ["Al 0.000 0.000 0.000", "O -1.508 -0.874 0.477", "O 1.508 -0.874 0.477", "O 0.000 1.743 0.487", "O 0.000 0.006 -1.816", "O 0.000 -0.004 2.470", "Ga 0.000 1.897 2.558", "Ga -1.647 -0.954 2.556", "Ga 1.647 -0.954 2.556", "Zn -1.657 2.857 -0.012", "Zn 1.657 2.857 -0.012", "Zn 3.308 0.005 0.006", "Zn -3.308 0.005 0.006", "Zn 1.650 -2.873 -0.006", "Zn -1.650 -2.873 -0.006", "In -1.660 -0.961 -3.003", "In 1.660 -0.961 -3.003", "In 0.000 1.916 -3.051", "O 3.303 -0.002 -1.959", "O -3.303 -0.002 -1.959", "O -1.642 2.857 -1.979", "O 1.642 2.857 -1.979", "O 1.650 -2.872 -1.976", "O -1.650 -2.872 -1.976", "O 3.312 1.915 0.549", "O -3.312 1.915 0.549", "O 0.000 -3.829 0.546", "O -1.662 -2.841 2.441", "O 1.662 -2.841 2.441", "O 3.289 -0.021 2.443", "O -3.289 -0.021 2.443", "O 1.634 2.850 2.466", "O -1.634 2.850 2.466"], "notes": ["This cell's shape keeps only a mirror of the crystal's symmetry."]}, "lattice_strain": {"method": "r²SCAN in VASP 6.6.1 (our patched build): the doped cell's stress, less the undoped cell's and corrected for the plane waves' cutoff and the forces left on its atoms, over the host's stiffness. This is the strain that would free the cell, to first order, averaged over the dopant's orientations. It includes the free carriers' own effect. The bands below are at the undoped lattice, and the gap's further change is the undoped host's under this strain, in r²SCAN.", "known_error": "Against measured lattices, for 17 dopants in Si, Ge, diamond, GaAs, GaSb and two oxides, the median error in the strain over the dopants' density was 0.25 Å³, or 9%, with every sign right, which passed our check. In those oxides, Nb's in SrTiO₃ was 1% too large, and Sn's in In₂O₃ 37% too small. It has no layered host.", "mean_linear_strain_percent": 0.017, "by_axis_percent": {"across c": 0.088, "along c": -0.125}, "linear_strain_over_the_dopants'_density_ang3": 0.12, "gap's_further_change_eV": 0.002}, "bands": {"method": "Each method is a self-consistent run in VASP 6.6.1 (our patched build) on the structure above, with a Gaussian smearing of 0.08 eV and no spin–orbit coupling. Our own script unfolds its orbitals by projecting them on the host's Bloch states. A doped cell's band edge is where most of the weight of the host's edge state has gone, so the dopant's own states may lie in the gap beyond it. Where the dopant splits degenerate states, an edge or valley is the mean of those that fold onto one k-point of the cell. Changes are from the same cell with no dopant, and an edge's own shift is against the mean potential at the cores of the host's atoms beyond the dopant's neighbours. A share on an atom is that of the weight within all the atoms' spheres. Carriers count as free where over half of their orbital (or 35%, if that gives a whole number of them) lies on the host's few states nearest the edge, or nearly all on its nearest dozen, and the edge itself holds some. Two filled orbitals that share one such state evenly count as one. The plane waves reach 430 eV, with the PAW files Al_GW, Ga_d_GW, In_d_GW, O_GW and Zn_GW. The undoped host's Fermi surface for that many carriers comes from fine k-meshes of its primitive cell, in the same method, at 0 K, and gives the rigid bands' values. The unfolded band's shift and slope at one pair of k-points then give the values with the dopant, and those with the same carriers in a uniform background in its place. Those points lie away from the array's Bragg planes, on HSE06's surface for the nearest of 0.5, 1, 2 or 3 carriers in the cell. An ordered array also slows an orbital just by mixing in the host's states that it folds nearby, as a random alloy wouldn't. So the slope is divided by that which the same mixture of up to 14 of the nearest would have in the rigid bands. The Fermi level and the edges keep the array's repulsion between those states, except among nearly level ones, whose mean is taken. The optical mass is ne²/ε₀ωp², with ωp unscreened, so a measured plasma edge lies lower by about √ε∞. It has no enhancement by phonons. None of these functionals has the carriers' dynamical screening, which narrows a real doped crystal's gap, and only the hybrid has part of their exchange. The absorption edge is the lowest vertical transition that the carriers don't block, whether or not it's allowed, with no excitons or band tails. The band that holds no carriers is taken to shift as its edge does. The array folds host states near the conduction edge onto each other, and the dopant's self-consistent potential mixes them. The scattering potential is the root-mean-square matrix element between those that first become nearly level, about 1.51 eV from the edge and 0.73 Å⁻¹ apart, times the cell's volume. Where a second band is nearly level at the same wavevector, the mean includes the element with it too, which may be zero by symmetry. In the Born approximation the rate of scattering between them goes as its square. It isn't a mobility, and says nothing of scattering between other states. It's left out where the dopant mixes them strongly with further levels.", "known_error": "The masses missed our check against measured plasma energies: for 10 pairs of host and dopant, HSE06's median error was 32%, and the meta-GGAs' 19 to 34%. In HSE06, Mo in In₂O₃ got no mass, and counts as a miss. P in Ge was within 1%, Sn in In₂O₃ about 10% too light, C in GaAs 45% too heavy, and Nb in SrTiO₃ 65% too light. Two labs' masses for Al in ZnO themselves differ by a factor of 1.8. The rise of the absorption edge, or of the Fermi level over the valence edge, missed our check: for 10 donors in oxides and GaN, HSE06's was always above the measured one, by a median of 0.24 eV, or 82%, and the meta-GGAs' by 0.23 to 0.29 eV. It had the right order in 39 of the 41 pairs of one lab's samples that differ by over 0.05 eV. The gap's narrowing by carriers missed our check: for Si in β-Ga₂O₃ and Zn in GaAs, HSE06 gave only about 12% of that inferred from measurements, and the meta-GGAs about 5%. In our tests on F in ZnO and Al in Si, a cutoff of 620 eV with finer grids moved the meta-GGAs' change of gap, Fermi level and mass by at most 1%. For Al in 54 atoms of Si, a finer k-mesh moved HSE06's by 3%, 1% and under 1%. The array's shape matters. For 147 dopants in two shapes of cell, scaled to one concentration, r²SCAN's change of gap differed by a median of 0.012 eV (28% of it), and for one in ten by over 0.04 eV, or more than its own size. Between two shapes of cell, for 120 donors and acceptors in r²SCAN, the dopant's effect on the Fermi level differed by a median of 0.006 eV (2% of its depth), and for one in ten by over 0.04 eV (9%). Its effect on the mass differed by under 4% of the mass for nine in ten.", "HSE06, a screened hybrid": {"k_mesh": "2×2×2, shifted off Γ", "spin": "It was run without spin.", "outcome": "Each dopant gives 1 free electron to the host's conduction band, or 1.4×10²¹ cm⁻³.", "undoped_gap_eV": 2.995, "gap_change_eV": -0.055, "conduction_edge": {"shift_eV": -0.182, "weight_kept_percent": 100, "on_the_dopant_percent": 0.7}, "valence_edge": {"shift_eV": -0.127, "weight_kept_percent": 72, "on_the_dopant_percent": 0.1}, "free_electrons": {"with_the_dopant": {"fermi_level_above_the_conduction_edge_eV": 1.362, "fermi_level_above_the_valence_edge_eV": 4.301, "absorption_edge's_rise_eV": 1.315, "optical_mass_in_electron_masses": 0.444, "unscreened_plasma_energy_eV": 2.06}, "undoped_in_a_uniform_background": {"gap_change_eV": -0.13, "fermi_level_above_the_conduction_edge_eV": 1.374, "absorption_edge's_rise_eV": 1.253, "optical_mass_in_electron_masses": 0.441, "unscreened_plasma_energy_eV": 2.06}, "undoped_with_rigid_bands": {"fermi_level_above_the_conduction_edge_eV": 1.329, "absorption_edge's_rise_eV": 1.338, "optical_mass_in_electron_masses": 0.453, "optical_mass_by_axis": {"across c": 0.424, "along c": 0.526}, "unscreened_plasma_energy_eV": 2.04, "states_at_the_fermi_level_per_eV_cm3": 2e+21}}, "band_at_the_fermi_surface": {"slope_over_the_undoped_band's": 1.02, "with_only_the_seven_nearest_put_down_to_the_array": 1.02, "with_the_array's_own_slowing": 1.02, "weight_kept_percent": 99, "on_the_dopant_percent": 0.4, "on_the_replaced_atom_when_undoped_percent": 0.9}, "scattering_potential_for_electrons_eV_ang3": 7.0}, "r²SCAN, a meta-GGA": {"k_mesh": "5×5×5, through Γ", "spin": "It was run without spin.", "outcome": "Each dopant gives 1 free electron to the host's conduction band, or 1.4×10²¹ cm⁻³.", "undoped_gap_eV": 1.749, "gap_change_eV": 0.094, "conduction_edge": {"shift_eV": -0.048, "weight_kept_percent": 100, "on_the_dopant_percent": 0.7}, "valence_edge": {"shift_eV": -0.142, "weight_kept_percent": 77, "on_the_dopant_percent": 0.1}, "free_electrons": {"with_the_dopant": {"fermi_level_above_the_conduction_edge_eV": 1.328, "fermi_level_above_the_valence_edge_eV": 3.171, "absorption_edge's_rise_eV": 1.431, "optical_mass_in_electron_masses": 0.467, "unscreened_plasma_energy_eV": 2.01}, "undoped_in_a_uniform_background": {"gap_change_eV": -0.002, "fermi_level_above_the_conduction_edge_eV": 1.344, "absorption_edge's_rise_eV": 1.351, "optical_mass_in_electron_masses": 0.463, "unscreened_plasma_energy_eV": 2.01}, "undoped_with_rigid_bands": {"fermi_level_above_the_conduction_edge_eV": 1.338, "absorption_edge's_rise_eV": 1.346, "optical_mass_in_electron_masses": 0.464, "optical_mass_by_axis": {"across c": 0.444, "along c": 0.512}, "unscreened_plasma_energy_eV": 2.01, "states_at_the_fermi_level_per_eV_cm3": 2.1e+21}}, "band_at_the_fermi_surface": {"slope_over_the_undoped_band's": 1.0, "with_only_the_seven_nearest_put_down_to_the_array": 1.0, "with_the_array's_own_slowing": 0.99, "weight_kept_percent": 99, "on_the_dopant_percent": 0.4, "on_the_replaced_atom_when_undoped_percent": 0.8}, "scattering_potential_for_electrons_eV_ang3": 7.0}, "TASK, a meta-GGA made for band gaps": {"k_mesh": "5×5×5, through Γ", "spin": "It was run without spin.", "outcome": "Each dopant gives 1 free electron to the host's conduction band, or 1.4×10²¹ cm⁻³.", "undoped_gap_eV": 2.672, "gap_change_eV": 0.072, "conduction_edge": {"shift_eV": -0.082, "weight_kept_percent": 100, "on_the_dopant_percent": 0.6}, "valence_edge": {"shift_eV": -0.154, "weight_kept_percent": 78, "on_the_dopant_percent": 0.1}, "free_electrons": {"with_the_dopant": {"fermi_level_above_the_conduction_edge_eV": 1.244, "fermi_level_above_the_valence_edge_eV": 3.987, "absorption_edge's_rise_eV": 1.327, "optical_mass_in_electron_masses": 0.475, "unscreened_plasma_energy_eV": 1.99}, "undoped_in_a_uniform_background": {"gap_change_eV": -0.034, "fermi_level_above_the_conduction_edge_eV": 1.262, "absorption_edge's_rise_eV": 1.239, "optical_mass_in_electron_masses": 0.47, "unscreened_plasma_energy_eV": 2.0}, "undoped_with_rigid_bands": {"fermi_level_above_the_conduction_edge_eV": 1.249, "absorption_edge's_rise_eV": 1.26, "optical_mass_in_electron_masses": 0.474, "optical_mass_by_axis": {"across c": 0.443, "along c": 0.549}, "unscreened_plasma_energy_eV": 1.99, "states_at_the_fermi_level_per_eV_cm3": 2.1e+21}}, "band_at_the_fermi_surface": {"slope_over_the_undoped_band's": 1.0, "with_only_the_seven_nearest_put_down_to_the_array": 1.0, "with_the_array's_own_slowing": 0.99, "weight_kept_percent": 99, "on_the_dopant_percent": 0.4, "on_the_replaced_atom_when_undoped_percent": 0.8}, "scattering_potential_for_electrons_eV_ang3": 8.0}, "LAK, a meta-GGA made for gaps and bonding": {"k_mesh": "5×5×5, through Γ", "spin": "It was run without spin.", "outcome": "Each dopant gives 1 free electron to the host's conduction band, or 1.4×10²¹ cm⁻³.", "undoped_gap_eV": 1.981, "gap_change_eV": 0.109, "conduction_edge": {"shift_eV": -0.036, "weight_kept_percent": 100, "on_the_dopant_percent": 0.7}, "valence_edge": {"shift_eV": -0.145, "weight_kept_percent": 77, "on_the_dopant_percent": 0.1}, "free_electrons": {"with_the_dopant": {"fermi_level_above_the_conduction_edge_eV": 1.298, "fermi_level_above_the_valence_edge_eV": 3.388, "absorption_edge's_rise_eV": 1.415, "optical_mass_in_electron_masses": 0.466, "unscreened_plasma_energy_eV": 2.01}, "undoped_in_a_uniform_background": {"gap_change_eV": 0.017, "fermi_level_above_the_conduction_edge_eV": 1.312, "absorption_edge's_rise_eV": 1.337, "optical_mass_in_electron_masses": 0.463, "unscreened_plasma_energy_eV": 2.02}, "undoped_with_rigid_bands": {"fermi_level_above_the_conduction_edge_eV": 1.309, "absorption_edge's_rise_eV": 1.317, "optical_mass_in_electron_masses": 0.464, "optical_mass_by_axis": {"across c": 0.443, "along c": 0.511}, "unscreened_plasma_energy_eV": 2.01, "states_at_the_fermi_level_per_eV_cm3": 2.1e+21}}, "band_at_the_fermi_surface": {"slope_over_the_undoped_band's": 0.99, "with_only_the_seven_nearest_put_down_to_the_array": 0.99, "with_the_array's_own_slowing": 0.99, "weight_kept_percent": 99, "on_the_dopant_percent": 0.4, "on_the_replaced_atom_when_undoped_percent": 0.9}, "scattering_potential_for_electrons_eV_ang3": 7.0}, "agreement": "The methods agree on the number of free carriers. At the undoped lattice the gap narrows in HSE06, and widens in r²SCAN, TASK and LAK. Against the rigid bands', the optical mass changes by no more than 8% in HSE06, r²SCAN, TASK and LAK."}, "run_times": ["PBEsol relaxation of a doped cell in VASP, 6 runs (63 atoms): 276 to 668 s each on 8 vCPUs (AMD EPYC).", "r²SCAN relaxation of a doped cell in VASP, 3 runs (63 atoms): 1,499 to 3,760 s each on 32 vCPUs (AMD EPYC, Intel Xeon).", "r²SCAN bands of the doped cell in VASP (63 atoms): 1,922 s on 32 vCPUs (AMD EPYC).", "r²SCAN stress of the doped cell in VASP (63 atoms): 3,383 s on 32 vCPUs (AMD EPYC).", "r²SCAN stress of the undoped cell in VASP (63 atoms): 3,792 s on 32 vCPUs (AMD EPYC).", "r²SCAN bands of the undoped cell in VASP (63 atoms): 2,263 s on 32 vCPUs (AMD EPYC).", "r²SCAN bands of the undoped cell with carriers in a uniform background in VASP (63 atoms): 2,370 s on 32 vCPUs (AMD EPYC).", "TASK bands of the doped cell in VASP (63 atoms): 6,730 s on 32 vCPUs (AMD EPYC).", "TASK bands of the undoped cell in VASP (63 atoms): 4,301 s on 32 vCPUs (AMD EPYC).", "TASK bands of the undoped cell with carriers in a uniform background in VASP (63 atoms): 6,111 s on 32 vCPUs (AMD EPYC).", "LAK bands of the doped cell in VASP (63 atoms): 2,403 s on 32 vCPUs (Intel Xeon).", "LAK bands of the undoped cell in VASP (63 atoms): 1,437 s on 32 vCPUs (Intel Xeon).", "LAK bands of the undoped cell with carriers in a uniform background in VASP (63 atoms): 2,678 s on 32 vCPUs (AMD EPYC).", "HSE06 bands of the doped cell in VASP (63 atoms): 6,990 s on 32 vCPUs (AMD EPYC).", "HSE06 bands of the undoped cell in VASP (63 atoms): 5,249 s on 32 vCPUs (AMD EPYC).", "HSE06 bands of the undoped cell with carriers in a uniform background in VASP (63 atoms): 11,354 s on 32 vCPUs (Intel Xeon)."]}